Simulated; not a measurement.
{"formula": "K3Pu3VS8", "space_group": "R-3m", "property": "band gap", "method": {"name": "HSE06, without phonons or spin–orbit coupling", "program": "dft"}, "notes": ["HSE06 exaggerates a metal's splitting of the spins, and can make a half-metal of one that really has no such gap, or no moments.", "The calculation keeps the crystal's symmetry, so it could miss a gap that needs orbitals or charges to order, or atoms to pair.", "The remaining notes are on the crystal's structure and ground state.", "A partly filled 5f shell has several states in r²SCAN, and a calculation can end in one that is up to 0.1 eV per atom above the lowest, with another gap and another ranking of the magnetic orders.", "r²SCAN puts the filled 5f levels of plutonium too high and the empty ones too low, which can close a gap, and then makes its magnetic order unreliable.", "Without a U, r²SCAN+rVV10 can turn an insulating sulfide or selenide with moments into a metal, as r²SCAN did GaV₄S₈ in our tests, though most such metals had no gap in HSE06 either.", "r²SCAN+rVV10 can give a metal moments that are too large, or that the real one lacks, and can choose the wrong order."], "caution": "Some of these results are doubtful; see the notes after them.", "values": {"band_gap_eV": 0.0, "gap_of_one_spin_eV": 3.4}, "structure": {"cell": {"a": 7.931, "c": 22.024}, "sites": [["K", "9d", 0.5, 0, 0.5], ["Pu", "9e", 0.5, 0, 0], ["V", "3a", 0, 0, 0], ["S", "6c", 0, 0, 0.2638], ["S", "18h", 0.154, 0.846, 0.0625]], "relaxed_in": "r²SCAN+rVV10", "starting_structure": "a calculated one from the Alexandria database"}, "ground_state": {"method": "r²SCAN+rVV10", "program": "dft", "energy_above_hull_meV_per_atom": 43, "band_gap_eV": 0.0, "band_gap_with_spin_orbit_eV": 0.0, "magnetic_order": "ferromagnetic", "kind_of_order_is_decided_in_this_method": false}, "notes_on_the_results": {"notes": ["It is a half-metal in HSE06: the minority spin has a gap of 3.40 eV, with the Fermi level about 1.3 eV above the gap's lower edge.", "In r²SCAN+rVV10 it is a half-metal too.", "The remaining notes are on the crystal's structure and ground state.", "The ground state's moments on plutonium are the spins alone, without the orbital moments that spin–orbit coupling brings. The real moments on plutonium, and their order, may be quite different, or they may vanish.", "The magnetic order is undecided, since the lowest states are too close to rank with confidence.", "The V ions lie on a symmetry axis and, by a rough count from the net moment, may have their d level partly filled, and no run started from a Jahn–Teller distortion that alternates from ion to ion. So r²SCAN+rVV10 could have missed a gap that needs such a distortion, or an order of the orbitals or charges.", "Spin–orbit coupling takes the ground state's density of states at the Fermi level from 0.49 to 0.67 per eV per atom. So large a change may come from a sharp peak, and is then unreliable."], "on_the_method": {"known_error": "In our tests HSE06 and r²SCAN disagreed on which magnets are half-metals, as on Co₂MnSi and Co₂FeSi, and we have no test of one spin's gap against measurement."}}, "run_times": {"this_property": ["HSE06 single point with band energies (15 atoms, 50 k-points, bands at 4 k-points, spin-polarised): 12 min on 16 vCPUs (Intel Xeon).", "HSE06 single point with band energies, 2 runs (15 atoms, 50 k-points, bands at 4 k-points, spin-polarised): 4.1 to 8.2 min each on 32 vCPUs.", "PBEsol+U single point, 7 runs (15 atoms, 2×2×2 k-mesh, spin-polarised): 22 to 48 s each on 4 vCPUs (Intel Xeon), summing to 4.5 min.", "PBEsol+U search for the lowest filling of the orbitals (15 atoms, 2×2×2 k-mesh, spin-polarised, light settings): 95 s on 4 vCPUs (Intel Xeon).", "HSE06 single point with band energies, with its SCF unconverged, 2 runs (15 atoms, 50 k-points, bands at 4 k-points, spin-polarised): 2.1 to 3.8 min each on 32 vCPUs (Intel Xeon).", "Together these used 13 vCPU-hours."]}}